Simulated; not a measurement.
{"formula": "NbMnB", "space_group": "Pmma", "property": "relaxed structure and formation energy", "method": {"name": "r²SCAN", "program": "dft", "known_error": "On magnetic metals in our tests, it missed measured formation enthalpies by 0.08 eV per atom and volumes by 2% on average. Its competing phases and elements may have used any of our builds. Put on one zero, their energies agreed within 0.13 meV per atom in nine of ten, but about one magnetic run in fifty ended in another state."}, "notes": ["A learned potential took the relaxation's first steps, and DFT finished it. No distortion of lower symmetry was looked for, except any that an order of spins or orbitals brings, so the crystal may be unstable against one.", "The hull is built from a list of measured and predicted phases of these elements, in the same method. Most of those were relaxed by a learned potential and then loosely by DFT, which in a few left the potential's cell as it was.", "In our tests the cohesive energies of 22 transition metals missed by 0.4 eV per atom on average, and a compound carries its elements' errors in proportion.", "The states at the Fermi level are averaged over about 0.1 eV.", "A label such as Nb1 counts that element's sites, in the structure's order.", "The formation energy is relative to bcc Nb, antiferromagnetic δ-Mn (lower in r²SCAN than its usual form) and α-rhombohedral B.", "r²SCAN can give a metal moments that are too large, or that the real one lacks, and can choose the wrong order."], "values": {"formation_energy_eV_per_atom": -0.491, "energy_above_hull_meV_per_atom": 76, "cohesive_energy_eV_per_atom": 5.77, "band_gap_eV": 0.0, "states_at_fermi_level_per_eV_per_atom": 0.53, "unenhanced_sommerfeld_coefficient_mJ_per_K2_per_mol_of_atoms": 1.26, "density_g_per_cm3": 7.65, "volume_Å3_per_atom": 11.47, "magnetic_order": "ferrimagnetic", "kind_of_order_is_decided_in_this_method": true, "net_moment_μB_per_formula_unit": 1.12, "dimensions_of_bonding": 3, "is_polar": false, "nearest_neighbours_Å": {"B–B": 1.89, "Mn–B": 2.17, "Nb–B": 2.4}, "neighbours": {"Nb1": "5 B (4 at 2.42 and 1 at 2.54 Å), 6 Mn (2 at 2.69 and 4 at 2.73 Å) and 6 Nb (2 at 3.11, 2 at 3.15 and 2 at 3.23 Å)", "Nb2": "5 B (2 at 2.40, 2 at 2.42 and 1 at 2.48 Å), 6 Mn (2 at 2.66, 2 at 2.71 and 2 at 2.76 Å) and 6 Nb at 3.02 to 3.43 Å", "Mn1": "4 B (2 at 2.17 and 2 at 2.33 Å), 2 Mn at 2.56 Å and 6 Nb (4 at 2.66 and 2 at 2.69 Å) [MnB₄ tetrahedron, angles 94 to 117°]", "Mn2": "3 B (2 at 2.21 and 1 at 2.37 Å), 3 Mn (1 at 2.56, 1 at 2.58 and 1 at 2.76 Å) and 6 Nb (2 at 2.71, 2 at 2.73 and 2 at 2.76 Å)", "B1": "6 Mn (2 at 2.17 and 4 at 2.21 Å) and 3 Nb (2 at 2.48 and 1 at 2.54 Å) [BMn₆Nb₃ tricapped trigonal prism]", "B2": "1 B at 1.89 Å, 2 Mn at 2.33 and 2.37 Å and 6 Nb (2 at 2.40 and 4 at 2.42 Å)"}, "lowest_mixture_of_other_formulas": [{"formula": "NbB", "space_group": "Cmcm", "share_of_atoms": 0.667, "formation_energy_eV_per_atom": -0.851, "structure_is_from": "the Materials Project"}, {"formula": "Mn", "share_of_atoms": 0.333}], "energy_above_that_mixture_meV_per_atom": 76}, "structure": {"cell": {"a": 10.404, "b": 3.235, "c": 6.136}, "sites": [["Nb", "2e", 0.25, 0, 0.1397], ["Nb", "4i", 0.0477, 0, 0.7674], ["Mn", "2f", 0.25, 0.5, 0.7902], ["Mn", "4j", 0.1259, 0.5, 0.429], ["B", "2e", 0.25, 0, 0.5534], ["B", "4j", 0.0862, 0.5, 0.048]], "relaxed_in": "r²SCAN", "before_relaxation": {"source": "a calculated one from the Alexandria database", "space_group": "Pmma", "cell": {"a": 10.589, "b": 3.114, "c": 6.14}, "sites": [["Nb", "2e", 0.25, 0, 0.142], ["Nb", "4i", 0.0467, 0, 0.7573], ["Mn", "2f", 0.25, 0.5, 0.7919], ["Mn", "4j", 0.1268, 0.5, 0.4241], ["B", "2e", 0.25, 0, 0.5461], ["B", "4j", 0.0856, 0.5, 0.0494]]}}, "notes_on_the_results": {"notes": ["Another structure of this formula, one built by analogy with a form of NbFeB, in space group P-62m, lies 8 meV per atom below the crystal. That structure has a formation energy of −0.498 eV per atom and 11.0 Å³ per atom, and is listed with 9 atoms in its primitive cell. On its own mesh of k-points, that structure's gap is zero in r²SCAN."]}, "run_times": {"relaxation_and_ground_state": ["The learned potential PET-OMat, first guess at the structure, which DFT may not use (18 atoms): 13 s on 4 vCPUs (AMD EPYC).", "r²SCAN single point, 3 runs: from 15 s (18 atoms, 240 k-points, light settings) to 41 s (36 atoms, 24 k-points, spin-polarised) on 4 vCPUs (AMD EPYC), summing to 75 s.", "r²SCAN single point, 41 runs: from 12 s to 2.8 min (both of those: 18 atoms, 210 k-points, spin-polarised, light settings) on 16 vCPUs (AMD EPYC), summing to 22 min.", "r²SCAN relaxation, 11 runs: from 13 s (18 atoms, 180 k-points, 6 steps) to 72 s (36 atoms, 216 k-points, spin-polarised, 5 steps) on 16 vCPUs (AMD EPYC), summing to 7.7 min.", "r²SCAN single point, 10 runs (spin-polarised, light settings): from 22 s (18 atoms, 216 k-points) to 6.2 min (18 atoms, 240 k-points) on 16 vCPUs (AMD EPYC), summing to 34 min.", "r²SCAN relaxation, 3 runs (36 atoms, spin-polarised, 7 steps): from 6.1 min (108 k-points) to 12 min (90 k-points) on 16 vCPUs (AMD EPYC), summing to 25 min.", "r²SCAN single point with band energies (18 atoms, 416 k-points, bands at 219 k-points, spin-polarised): 41 s on 16 vCPUs (AMD EPYC).", "Together these used 24 vCPU-hours."]}}